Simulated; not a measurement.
{"formula": "WMoO6", "space_group": "Amm2", "property": "point defect", "of": {"defect": "Sm on W's site"}, "method": {"name": "DD-RSH-CAM supercell at one k-point, with the atoms held where r²SCAN left them after a search in PBEsol, and corrected for its size, with the 4f electrons of Sm held in the core, as many as Sm³⁺ has", "program": "VASP 6.6.1, with our DFT code for the band gap and the permittivities, and pydefect 0.10.1 for the correction", "known_error": "This sort of defect wasn't checked systematically, but donors' levels deeper than 0.1 eV were 0.4 eV from measured ones on average, and anion vacancies' 0.2 eV; any level at which the 4f shell of Sm gains or loses an electron is missing, and so is any charge that needs one."}, "notes": ["Charges from +1 to −3 were calculated, in a supercell of 64 atoms whose images lie 10.7 Å apart. There, at one mean-value k-point, away from Γ, VASP relaxed 14 defect structures with PBEsol, and then, with r²SCAN, the best at each charge that the defect held. A relaxation stops, often at its first step in the second functional, once it is predicted to gain under 4 meV more in the first or 8 meV in the second, and that gain is counted. One that runs out of steps may have up to 50 meV left. The size correction (after Kumagai and Oba) uses a static permittivity of 9 to 176 by axis.", "The 4f electrons of Sm are held in the core, so any band edge, level or trapping that they would bring is left out.", "This Sm has no valence electron left to give once the defect's charge is −3, so at +1 the further holes are on the host's atoms, some of which may have formed a new bond. Only the nearest neighbours are listed, so longer bonds may be left out.", "The remaining notes are on the crystal's structure and ground state.", "The gap in r²SCAN is typically 20 to 30% too narrow, by our tests."], "caution": "Some of these results are doubtful; see the notes after them.", "structure": {"cell": {"a": 7.364, "b": 5.512, "c": 5.559}, "sites": [["W", "2a", 0, 0, 0], ["Mo", "2b", 0.5, 0, 0.1482], ["O", "4c", 0.2509, 0, 0.0693], ["O", "4d", 0, 0.2455, 0.7965], ["O", "4e", 0.5, 0.2443, 0.3425]], "relaxed_in": "r²SCAN", "starting_structure": "a calculated one from the Materials Project"}, "values": {"host_band_gap_eV": 3.64, "stable_charges": null, "transition_levels": [{"charges": "+1/0", "above_valence_band_eV": 0.14, "below_conduction_band_eV": 3.5}, {"charges": "0/-3", "above_valence_band_eV": null, "below_conduction_band_eV": null}]}, "ground_state": {"method": "r²SCAN", "program": "our DFT code", "energy_above_hull_meV_per_atom": 7, "magnetic_order": "none"}, "notes_on_the_results": {"notes": ["VASP then ran DD-RSH-CAM on five of the defect's structures and on the perfect cell, with the atoms held. Those are the states that were stable in r²SCAN or might become so, and the hybrid hasn't tested any other charge. The valence-band top is the perfect cell's highest level, moved by r²SCAN's step from its k-point to the true top, and the gap of 3.6 eV is DD-RSH-CAM's by our DFT code. These values leave out spin–orbit coupling, which narrows the ground state's gap by 0.07 eV. DD-RSH-CAM's share of exact exchange falls from 100% at short range to 20% at long range, which is the inverse of the crystal's electronic permittivity, and is half way between at 0.4 Å. Where a band edge is made of d levels whose shell isn't full, DD-RSH-CAM's gap can be far too wide: by 1 to 3 eV in the monoxides from MnO to NiO (Liu et al., 2020, J. Phys.: Condens. Matter 32, 015502). In our tests it is 0.7 eV too wide in TiO₂, whose shell is empty, and in LiCoO₂, whose cobalt has no moment, it is 6.5 eV where HSE06 gives 4.2.", "The study in r²SCAN has these doubts. The closed shell at a charge of −1 came out unstable beside a stable open one, from whose structure it wasn't started. So a lower form or spin of it may have been missed, and its energy and levels aren't settled. That charge may be the lowest in mid-gap, so the energy there isn't settled. The hybrid ran only on its structures, so a level beside a charge of −1 isn't settled here either.", "As the Fermi level rises through the gap, the defect's charge seems to go from +1 to 0, then −3. (+1/0) lies 0.14 eV above the valence-band top and 3.50 eV below the conduction-band bottom. (0/−3) isn't settled, and came out 2.32 eV above the valence-band top and 1.32 eV below the conduction-band bottom. It takes more than one electron at once (negative U), and there the charge −1 lies 0.88 eV higher and −2 lies 0.65 eV higher.", "Counting from the valence-band top, the study from r²SCAN's energies, in HSE06's gap of 2.7 eV, has (+1/0) at 0.36 eV; (0/−3) at 1.46 eV. That puts (+1/0) 2.36 eV and (0/−3) 1.27 eV below HSE06's conduction-band bottom. Not all of that study's levels are settled.", "At a charge of −3, it has 6 O at 2.22 to 2.32 Å, where W had 6 O at 1.76 to 2.16 Å. At a charge of 0, with one unpaired electron and 91% of the atoms' spin on two O, it has 6 O at 2.18 to 2.41 Å, where W had 6 O at 1.76 to 2.16 Å, and lies 0.4 Å off the site, and one O atom has moved 2.0 Å off its site. At a charge of +1, it has 6 O at 2.17 to 2.59 Å, where W had 6 O at 1.76 to 2.16 Å, and lies 0.5 Å off the site, and one O atom has moved 1.9 Å off its site.", "At a charge of +1, DD-RSH-CAM leaves a force of 3.5 eV/Å, net of any in the perfect cell, on an atom, so that state might gain up to some tenths of an eV by relaxing.", "In the study in r²SCAN, the last hole at a charge of +1 is bound hardly more deeply, if at all, than one that traps itself in the perfect crystal, which gains 0.24 eV with its self-interaction avoided. So it may belong or pass to the host, and that charge may not be stable.", "Another form of this crystal is 4 meV per atom lower, so this one may be unstable to a distortion that this supercell can't hold."]}, "run_times": {"this_property": ["Our DFT code, r²SCAN DFPT permittivity and Born charges with their ground state (8 atoms, 128 k-points, further k-points of its own for the field's response): 12 s on 16 vCPUs (AMD EPYC).", "Our DFT code, RPA@r²SCAN dielectric matrix at one q-point with its ground state (8 atoms, 4 k-points, 1,013 empty bands, 150 eV screening cutoff): 10 s on 16 vCPUs (AMD EPYC).", "Our DFT code, DD-RSH-CAM single point (8 atoms, 72 k-points): 21 s on 16 vCPUs (AMD EPYC).", "Our DFT code, DD-RSH-CAM's screened stand-in single point with band energies (8 atoms, 72 k-points, bands at 2 k-points): 33 s on 16 vCPUs (AMD EPYC).", "Our DFT code, r²SCAN single point (8 atoms, 72 k-points): 5 s on 4 vCPUs (AMD EPYC).", "Our DFT code, HSE06 single point with band energies (8 atoms, 72 k-points, bands at 2 k-points): 24 s on 16 vCPUs (AMD EPYC).", "Our DFT code, r²SCAN single point with band energies (8 atoms, 200 k-points, bands at 4 k-points): 11 s on 4 vCPUs (AMD EPYC).", "Our DFT code, r²SCAN DFPT Γ-point phonons, permittivity and Born charges with their ground state (8 atoms, 128 k-points, further k-points of its own for the field's response): 18 s on 16 vCPUs (AMD EPYC).", "Our DFT code, r²SCAN DFPT Γ-point phonons with their ground state (8 atoms, 512 k-points): 22 s on 16 vCPUs (AMD EPYC).", "pydefect, finite-size charge corrections, 26 runs: 2 to 11 s each on 4 vCPUs (AMD EPYC), summing to 1.9 min.", "Its runs, timed or not, include those on the perfect crystal, and the semilocal search for the defect's structures."]}}